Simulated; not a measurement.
{"material": "amorphous SiO₂/largely crystalline HfO₂ with an oxide layer of 50% Tb and 50% W", "family": "dipole layers between amorphous silica and largely crystalline hafnia", "design": {"dopant": "W", "codopant": "Tb", "share": 50}, "added_cations_1e14_per_cm2": {"Tb": 3.63, "W": 3.63}, "method": "Learned potentials made this structure. NEP89 quenched the two films, and PET-MAD relaxed them, and then, with every mass set to 25 u, melted the middle of the stack at 5000 K, held it at 3200 K for 4.5 ps, cooled it to 1400 K in 9 ps and then to 100 K, and relaxed it. r²SCAN in our DFT code at 500 eV (PAW, Γ point, dipole correction) then relaxed it for up to 12 steps, towards 0.12 eV/Å. Atoms tagged 0 stayed where the potentials put them, and those tagged 2 moved as one body. The undoped stacks' and crystalline oxides' values were calculated beforehand in our DFT code, with the same PAW files. A threshold shift is the vacuum step of a blank, which is the same stack with a layer of HfO₂, less this stack's. The learned potential is poor for open 4f shells, so it melted Y in place of Tb, and only the DFT relaxation tells the two apart. There Tb is trivalent, with its 4f electrons held in the core, so their levels are left out of the gap.", "check_against_measurements": "This method missed its check: for six elements, differences between mean shifts were 0.32 V off, where 0.25 was allowed and predicting no change gives 0.44. That supports a large change's direction, and not its size. The other quantities are unchecked. No measured shift was compared for Tb. No measured shift was compared for W.", "limits": "There is no silicon channel, gate metal or fixed charge, and the layer was put at the interface by hand. The potentials have no explicit long-range electrostatics. PET-MAD's energies favour large dipoles more than r²SCAN's do, so it probably exaggerates differences between layers. The slab's free faces can set its gap. The melt's height is fixed by an assumed volume for each oxide, which the added thickness mostly repeats.", "note": "This is one small glass. Its step scatters from glass to glass by 0.6 to 1.2 V, depending on the layer, so only the mean of many is a prediction. A state's shares are as our DFT code divides it among the atoms, and another division would give other shares.", "caution": "Some of these results are doubtful; see the notes after them.", "zero_of_the_shifts": "The blank only adds HfO₂ to HfO₂, which should shift nothing, yet its vacuum step lies 0.26 ± 0.05 V from that of the stack with no layer, for an unknown cause. So the zero of these shifts is unsure by about that much, and those from the blank were mostly more negative than the measured ones. This layer's mean shift is negative from the blank and positive from the stack with no layer, so the calculation doesn't show which way it moves a threshold.", "threshold_shift_of_all_cells_V": {"mean": -0.208, "standard_error": 0.063, "cells": 125, "mean_from_the_stack_with_no_layer": 0.048}, "r2SCAN": {"vacuum_step_hafnia_less_silica_eV": -2.787, "slab_gap_eV": 2.469, "highest_filled_state_shares": {"O": 0.96, "Si": 0.03, "Hf": 0.0, "W": 0.0, "Tb": 0.01}, "lowest_empty_state_shares": {"O": 0.4, "Si": 0.0, "Hf": 0.08, "W": 0.52, "Tb": 0.0}, "threshold_shift_V": 0.881, "largest_force_left_eV_per_angstrom": 0.064, "dopants": {"Tb": {"effective_coordination_number": 5.38, "oxygen_bond_angstrom": 2.27, "share_of_its_oxygens_on_Si": 0.39, "share_of_its_oxygens_on_Hf": 0.5}, "W": {"effective_coordination_number": 4.42, "oxygen_bond_angstrom": 1.84, "share_of_its_oxygens_on_Si": 0.15, "share_of_its_oxygens_on_Hf": 0.6}}, "Si_O_Si_bridges": 43, "oxygens_on_one_Si": 10, "O_O_bonds": 0}, "structure_from_the_learned_potentials": {"cell_angstrom": [10.5, 10.5, 30.0], "elements": "O O O O O Si O Si O O O O Si O Si O Si O Si O O O O Si O Si Si Si O Si O O O Si O Si Si O Si Si O O Si O O Si O Si O O O O O O O Si Si O O O O Si O O O O O O Si O O Si O Hf O O O O Hf Hf O O Hf O O Hf O O Hf O Hf O O O O O Hf O Hf O O O O O O O Hf O O O Hf Hf Hf O O Hf O Hf Hf O O O Hf Hf Hf O O O O O O Hf Hf Hf O O Hf O O O O O O Hf W O O O O O W O O O W O O Tb Tb O O O O O O W O O Tb Tb", "tags": "00010111010101100110000000010110111000000010110111001100010111111011110112222121121122112121222212112222122121122112121222111122211211121111121211111111111111111111111111", "positions_angstrom": [[1.98, 3.914, 7.968], [7.871, 2.614, 8.086], [5.545, 5.747, 6.59], [0.659, 7.516, 10.935], [4.013, 0.08, 6.01], [2.114, 1.743, 12.092], [4.138, 5.56, 10.5], [0.176, 6.019, 11.253], [9.98, 6.447, 5.209], [7.455, 4.438, 12.717], [4.756, 4.007, 8.358], [6.322, 1.049, 11.601], [0.583, 4.335, 8.698], [6.962, 9.557, 9.956], [1.829, 8.417, 11.659], [0.914, 9.46, 8.948], [7.845, 2.907, 6.471], [0.806, 5.514, 12.675], [2.033, 10.486, 9.588], [8.814, 4.104, 5.95], [8.344, 1.584, 5.636], [6.611, 7.559, 8.267], [1.002, 4.284, 5.555], [5.262, 9.753, 6.626], [1.362, 9.98, 6.434], [8.335, 0.04, 6.158], [10.143, 5.045, 6.049], [2.047, 4.53, 13.082], [5.351, 8.254, 6.003], [4.386, 6.907, 11.383], [3.025, 7.41, 12.057], [2.798, 0.661, 8.262], [9.037, 5.928, 11.233], [7.554, 0.161, 10.965], [9.255, 9.666, 15.355], [9.176, 7.733, 5.847], [5.084, 4.227, 6.788], [10.095, 8.07, 7.144], [2.203, 3.553, 6.38], [0.196, 9.522, 7.499], [6.27, 3.27, 6.22], [4.989, 9.603, 8.213], [5.157, 2.082, 12.029], [9.394, 0.018, 7.413], [8.608, 1.01, 10.032], [5.132, 4.436, 9.908], [2.123, 1.965, 6.075], [5.608, 7.22, 14.129], [5.884, 5.812, 14.954], [4.927, 7.963, 10.289], [6.756, 10.362, 6.498], [8.835, 9.25, 5.229], [1.104, 9.131, 12.882], [1.95, 3.87, 14.591], [10.26, 2.956, 8.871], [2.582, 0.539, 6.663], [6.294, 7.138, 6.72], [2.653, 9.421, 10.634], [7.734, 7.048, 6.039], [5.522, 6.93, 12.557], [8.503, 3.429, 10.628], [7.882, 4.791, 11.18], [6.625, 5.094, 10.192], [4.229, 7.831, 14.849], [1.577, 1.166, 10.641], [10.331, 5.324, 7.651], [1.23, 1.314, 13.418], [0.77, 5.071, 10.087], [8.818, 2.46, 9.389], [5.002, 3.095, 10.786], [3.7, 4.014, 5.972], [5.868, 8.662, 9.223], [5.786, 7.748, 16.93], [1.831, 7.238, 23.264], [5.328, 0.556, 24.791], [0.08, 0.869, 22.965], [5.327, 3.363, 24.729], [8.603, 4.716, 20.688], [8.831, 1.988, 23.259], [5.245, 1.826, 17.218], [7.12, 7.009, 19.342], [1.828, 0.556, 24.786], [3.761, 3.24, 20.518], [3.399, 4.88, 19.556], [5.332, 8.616, 24.738], [5.331, 7.24, 23.268], [5.215, 7.288, 21.136], [3.544, 5.106, 13.211], [3.581, 9.904, 24.363], [1.105, 0.409, 17.243], [0.082, 9.906, 24.361], [2.33, 8.474, 16.669], [3.58, 0.87, 22.971], [8.831, 5.803, 24.789], [5.326, 5.802, 24.791], [7.084, 8.648, 22.786], [7.221, 5.947, 16.656], [0.08, 6.122, 22.969], [5.044, 5.964, 19.335], [5.346, 9.703, 20.279], [1.829, 5.802, 24.785], [3.58, 6.123, 22.969], [1.827, 3.363, 24.724], [7.08, 6.124, 22.976], [8.975, 7.649, 21.124], [3.574, 3.392, 22.774], [0.078, 4.652, 24.354], [0.288, 5.014, 19.409], [0.08, 8.643, 22.783], [3.892, 7.662, 18.745], [10.347, 3.532, 20.667], [3.576, 4.652, 24.355], [5.329, 1.988, 23.262], [8.815, 2.154, 21.148], [1.864, 7.648, 21.151], [7.082, 9.906, 24.367], [5.939, 5.013, 17.847], [1.829, 1.988, 23.256], [6.872, 8.534, 20.683], [1.833, 8.614, 24.733], [8.829, 3.364, 24.728], [0.075, 3.394, 22.771], [9.067, 6.33, 19.45], [3.649, 8.721, 20.512], [0.344, 8.84, 20.657], [3.715, 2.147, 16.068], [7.078, 3.397, 22.776], [7.08, 0.873, 22.978], [8.832, 8.615, 24.741], [0.689, 5.753, 16.666], [5.399, 2.135, 21.188], [7.078, 4.653, 24.36], [7.036, 3.275, 20.703], [1.632, 1.277, 18.926], [3.542, 5.863, 16.626], [8.835, 0.557, 24.788], [7.388, 9.197, 16.118], [1.764, 2.521, 20.857], [5.588, 4.585, 20.682], [2.223, 10.006, 19.965], [8.789, 5.064, 17.826], [3.589, 8.646, 22.781], [8.42, 7.624, 16.902], [8.831, 7.242, 23.269], [3.868, 7.568, 16.679], [8.678, 10.408, 17.791], [7.247, 2.076, 18.97], [8.392, 2.103, 14.1], [10.365, 7.912, 18.961], [8.016, 10.211, 20.391], [0.137, 4.314, 17.429], [10.127, 3.187, 16.153], [8.151, 4.71, 15.263], [5.564, 2.848, 13.449], [8.718, 0.9, 19.246], [10.053, 2.394, 18.966], [1.978, 3.341, 11.966], [4.175, 4.192, 15.031], [0.094, 8.841, 16.935], [8.384, 10.016, 12.143], [10.443, 0.232, 19.904], [6.232, 3.039, 15.876], [1.615, 3.194, 17.772], [6.035, 0.148, 16.705], [6.771, 8.293, 14.483], [7.316, 3.433, 14.298], [3.708, 1.387, 12.316], [3.764, 1.917, 18.91], [9.967, 10.358, 13.395], [1.51, 2.029, 15.609]]}, "structure_after_r2SCAN": {"cell_angstrom": [10.5, 10.5, 30.0], "elements": "O O O O O Si O Si O O O O Si O Si O Si O Si O O O O Si O Si Si Si O Si O O O Si O Si Si O Si Si O O Si O O Si O Si O O O O O O O Si Si O O O O Si O O O O O O Si O O Si O Hf O O O O Hf Hf O O Hf O O Hf O O Hf O Hf O O O O O Hf O Hf O O O O O O O Hf O O O Hf Hf Hf O O Hf O Hf Hf O O O Hf Hf Hf O O O O O O Hf Hf Hf O O Hf O O O O O O Hf W O O O O O W O O O W O O Tb Tb O O O O O O W O O Tb Tb", "tags": "00010111010101100110000000010110111000000010110111001100010111111011110112222121121122112121222212112222122121122112121222111122211211121111121211111111111111111111111111", "positions_angstrom": [[1.98, 3.914, 7.968], [7.871, 2.614, 8.086], [5.545, 5.747, 6.59], [0.761, 7.506, 10.979], [4.013, 0.08, 6.01], [2.208, 1.772, 11.952], [4.183, 5.589, 10.437], [0.248, 6.012, 11.258], [9.98, 6.447, 5.209], [7.49, 4.477, 12.632], [4.756, 4.007, 8.358], [6.379, 0.991, 11.509], [0.583, 4.335, 8.698], [7.056, 9.574, 9.823], [1.935, 8.406, 11.687], [0.914, 9.46, 8.948], [7.845, 2.907, 6.471], [0.899, 5.475, 12.669], [2.048, 10.463, 9.56], [8.814, 4.104, 5.95], [8.344, 1.584, 5.636], [6.611, 7.559, 8.267], [1.002, 4.284, 5.555], [5.262, 9.753, 6.626], [1.362, 9.98, 6.434], [8.335, 0.04, 6.158], [10.143, 5.045, 6.049], [2.177, 4.504, 13.004], [5.351, 8.254, 6.003], [4.476, 6.908, 11.341], [3.157, 7.431, 12.085], [2.798, 0.661, 8.262], [9.108, 5.944, 11.222], [7.622, 0.114, 10.897], [9.48, 9.578, 15.168], [9.176, 7.733, 5.847], [5.084, 4.227, 6.788], [10.095, 8.07, 7.144], [2.203, 3.553, 6.38], [0.196, 9.522, 7.499], [6.27, 3.27, 6.22], [4.989, 9.603, 8.213], [5.253, 2.053, 11.932], [9.394, 0.018, 7.413], [8.702, 1.017, 10.059], [5.19, 4.465, 9.866], [2.123, 1.965, 6.075], [5.887, 7.041, 13.983], [6.138, 5.631, 14.81], [4.985, 8.034, 10.313], [6.756, 10.362, 6.498], [8.835, 9.25, 5.229], [1.226, 9.099, 12.935], [2.142, 3.74, 14.468], [10.26, 2.956, 8.871], [2.582, 0.539, 6.663], [6.294, 7.138, 6.72], [2.681, 9.428, 10.63], [7.734, 7.048, 6.039], [5.698, 6.803, 12.422], [8.504, 3.44, 10.598], [7.929, 4.837, 11.099], [6.68, 5.151, 10.107], [4.533, 7.688, 14.708], [1.587, 1.17, 10.568], [10.331, 5.324, 7.651], [1.33, 1.314, 13.252], [0.81, 5.072, 10.081], [8.828, 2.458, 9.374], [5.13, 3.129, 10.752], [3.7, 4.014, 5.972], [5.901, 8.683, 9.195], [6.092, 7.602, 16.786], [2.186, 7.016, 23.03], [5.683, 0.333, 24.558], [0.435, 0.646, 22.732], [5.682, 3.14, 24.496], [8.956, 4.509, 20.483], [9.186, 1.766, 23.026], [5.496, 1.636, 16.968], [7.474, 6.804, 19.109], [2.183, 0.333, 24.553], [4.108, 3.012, 20.298], [3.708, 4.657, 19.365], [5.687, 8.393, 24.504], [5.687, 7.017, 23.035], [5.565, 7.068, 20.916], [3.664, 5.102, 13.145], [3.936, 9.682, 24.13], [1.391, 0.204, 17.051], [0.437, 9.684, 24.128], [2.659, 8.336, 16.527], [3.935, 0.648, 22.738], [9.186, 5.581, 24.556], [5.681, 5.58, 24.558], [7.44, 8.425, 22.553], [7.529, 5.791, 16.485], [0.435, 5.9, 22.736], [5.335, 5.748, 19.135], [5.699, 9.492, 20.072], [2.184, 5.58, 24.551], [3.935, 5.9, 22.736], [2.182, 3.14, 24.491], [7.435, 5.901, 22.743], [9.337, 7.426, 20.905], [3.929, 3.17, 22.541], [0.433, 4.429, 24.12], [0.62, 4.814, 19.181], [0.435, 8.42, 22.55], [4.216, 7.466, 18.583], [10.697, 3.329, 20.436], [3.931, 4.43, 24.122], [5.684, 1.766, 23.029], [9.164, 1.943, 20.926], [2.212, 7.435, 20.925], [7.437, 9.683, 24.134], [6.257, 4.824, 17.661], [2.184, 1.765, 23.022], [7.217, 8.316, 20.447], [2.189, 8.391, 24.499], [9.184, 3.142, 24.494], [0.43, 3.171, 22.537], [9.42, 6.134, 19.233], [3.994, 8.53, 20.308], [0.701, 8.635, 20.415], [3.965, 1.936, 15.835], [7.433, 3.174, 22.543], [7.436, 0.651, 22.744], [9.187, 8.392, 24.508], [0.951, 5.555, 16.423], [5.764, 1.918, 20.958], [7.434, 4.431, 24.127], [7.386, 3.088, 20.473], [1.951, 1.07, 18.701], [3.818, 5.714, 16.502], [9.19, 0.334, 24.555], [7.668, 9.029, 15.934], [2.108, 2.308, 20.643], [5.919, 4.368, 20.462], [2.563, 9.802, 19.757], [9.093, 4.867, 17.637], [3.944, 8.424, 22.548], [8.745, 7.456, 16.689], [9.187, 7.019, 23.036], [4.181, 7.417, 16.519], [8.978, 10.199, 17.604], [7.618, 1.873, 18.765], [8.546, 2.055, 13.775], [10.706, 7.726, 18.727], [8.366, 9.989, 20.191], [0.42, 4.113, 17.202], [10.37, 2.969, 15.962], [8.431, 4.556, 15.108], [5.688, 2.777, 13.357], [9.061, 0.697, 19.05], [10.393, 2.189, 18.751], [2.113, 3.37, 11.837], [4.356, 4.077, 14.897], [0.388, 8.626, 16.64], [8.393, 9.886, 12.068], [10.79, 0.039, 19.704], [6.49, 2.885, 15.723], [1.911, 3.002, 17.543], [6.303, -0.035, 16.489], [7.095, 8.057, 14.326], [7.484, 3.369, 14.126], [3.79, 1.378, 12.178], [4.083, 1.723, 18.681], [10.039, 10.387, 13.216], [1.762, 1.818, 15.398]]}, "notes_on_the_results": {"known_limit": "Where our DFT code holds a lanthanide's 4f shell in the core, it uses pslibrary's PAW files with an added f projector. That projector was set by agreement with VASP, so a repeat in VASP isn't wholly independent. "}, "run_times": ["melt and quench of 2 cells with the learned potential PET-MAD, 64 runs (170 atoms): 2,822 to 5,839 s each on 4 vCPUs (AMD EPYC, Intel Xeon).", "r²SCAN relaxation in our DFT code, 128 runs (170 atoms): 163 to 1,241 s each on 16 vCPUs (AMD EPYC, Intel Xeon).", "HSE06 single point in our DFT code, 3 runs (170 atoms): 606 to 1,069 s each on 16 vCPUs (AMD EPYC, Intel Xeon)."]}